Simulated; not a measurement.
{"formula": "Ir2Cu2Zn5", "space_group": "P-1", "property": "orbital make-up of the electronic states", "method": {"name": "r²SCAN, with Löwdin's projections of the states", "program": "our DFT code", "known_error": "In our tests on 61 crystals, our DFT code and VASP agreed within 0.05 eV on a centre and 1 point on a share nine times in ten, but another choice of orbitals often changes a share by 10 to 60% of itself, and typically moves a centre by 0.1 eV, or by 0.3 for an early metal's d and 0.7 for a metal's p."}, "notes": ["Our DFT code projects the states on free atoms' orbitals, made orthogonal by Löwdin's method, and our own script averages over energy, so counts and shares are approximate.", "A shell's centre is the mean energy of the middle 80% of its filled states, over all its element's atoms, and its marks are the means around their 10% and 90% points. Its count includes its share of the bonds, so a formally empty shell has one too.", "In our tests against measurement (in arXiv:1505.05245 and arXiv:2007.11150), r²SCAN put the d states of Zn and Cd 1.6 to 3.2 eV too high.", "Energies are from the Fermi level, and states are counted down to −12 eV, or −17 for Zn 3d. A shell may have gaps between its marks, so its centre is a mean and needn't be a level. Weight in a distant band can pull a mark far out, and the centre too.", "Densities of states are of both spins, and are converged to about 5%, except beside narrow peaks and in dips. Those at the Fermi level are averaged over about 0.1 eV, so beside a steep edge they take in its tail.", "These states are calculated without spin–orbit coupling, which would split Ir 5d."], "caution": "Some of these results are doubtful; see the notes after them.", "structure": {"cell": {"a": 4.531, "b": 4.586, "c": 6.805, "alpha": 74.34, "beta": 81.45, "gamma": 60.81}, "sites": [["Ir", "2i", 0.3014, 0.5699, 0.3268], ["Cu", "2i", 0.3348, 0.3335, 1.0002], ["Zn", "1a", 0, 0, 0], ["Zn", "2i", 0.0276, 0.762, 0.672], ["Zn", "2i", 0.362, 0.1046, 0.6705]], "relaxed_in": "r²SCAN", "starting_structure": "a calculated one from the Alexandria database"}, "values": {"filled_shells": {"Ir 5d": {"electrons_per_atom": 8.6, "centre_eV": -2.54, "lower_mark_eV": -5.6, "upper_mark_eV": -0.9}, "Cu 3d": {"electrons_per_atom": 9.8, "centre_eV": -3.03, "lower_mark_eV": -4.2, "upper_mark_eV": -1.8}, "Zn 3d": {"electrons_per_atom": 10.0, "centre_eV": -7.45, "lower_mark_eV": -8.0, "upper_mark_eV": -6.7}}, "states_at_the_fermi_level_per_eV_per_atom": 0.27, "mean_states_per_eV_per_atom_in_ranges_from_the_fermi_level": {"−1.5 to 0 eV": 0.59, "−0.3 to 0 eV": 0.34, "0 to 0.3 eV": 0.23, "0 to 1.5 eV": 0.27}, "shares_at_the_fermi_level_percent": {"Ir 5d": 32, "Cu 3d": 7, "Zn 3d": 2, "the rest": 60}, "states_at_the_fermi_level_per_eV_per_atom_of_its_element": {"Ir 5d": 0.38, "Cu 3d": 0.085, "Zn 3d": 0.01}}, "ground_state": {"method": "r²SCAN", "program": "our DFT code", "energy_above_hull_meV_per_atom": 51, "magnetic_order": "none"}, "notes_on_the_results": {"notes": ["Within 1.5 eV of the Fermi level the density of states, per eV and atom and averaged over about 0.1 eV, is highest (1.00) at the lower end of that range. Within 1.5 eV of the Fermi level it is lowest (0.21) at +0.30 eV.", "The rest of the states lies in shells that aren't named, such as most elements' outer s, or in no orbital, as between the atoms. At the Fermi level it is so large that the named shells are a poor description. Most metals' empty p shells aren't projected on, so their neighbours' counts and shares take in part of that weight."]}, "run_times": {"this_property": ["Our DFT code, r²SCAN single point with density of states (9 atoms, 486 k-points, 2,890-point k-mesh for the density of states): 62 s on 16 vCPUs (AMD EPYC)."]}}